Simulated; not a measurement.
{"formula": "Ba2FeScO6", "space_group": "Fm-3m", "property": "infrared spectrum", "method": {"name": "r²SCAN+U (U = 2.5 eV on Fe), from the harmonic vibrations at Γ and the Born charges, with those charges from Berry phases, and with the electronic permittivity in HSE06", "program": "dft", "known_error": "In our tests of r²SCAN on 200 measured infrared and Raman lines of 41 crystals, half of the frequencies were within 1.6% and nine in ten within 7%, soft ones worst, but no intensity was compared with a measurement; none of those tests was on a magnet."}, "notes": ["In our tests HSE06's electronic permittivity was 5% below the measured one in MnO, and 7 to 25% below PBEsol+U's in four oxides.", "By symmetry, the optical modes are A1g + Eg + 2T2g, seen in Raman spectra alone; 4T1u, seen in infrared spectra alone; and T1g + T2u, seen in neither.", "Only a few kinds of bond are examined in naming a mode's motion, so it may also stretch others.", "The magnetic order has less symmetry than the atoms, and the modes are averaged over its domains, so any splitting that it causes is left out.", "The lines are at their harmonic, transverse frequencies. Stability away from Γ wasn't calculated. Intensities are areas, averaged over directions and for a mole of the formula as it's written. A relative one has the largest as 100, and is null where symmetry forbids the line. Only the main shares of the kinetic energy are given.", "The remaining notes are on the crystal's structure and ground state.", "In our tests on oxides, the gap in r²SCAN with a U missed measured ones by 0.5 eV on average, and was about as often too wide as too narrow.", "r²SCAN+U can choose the wrong magnetic order, or give one to a crystal that really has none."], "caution": "The crystal's structure or ground state is in some doubt; see the notes after the results.", "values": {"infrared_active_lines": 4, "strongest_line_cm-1": 211, "its_intensity_km_per_mol": 10308, "total_intensity_km_per_mol": 15724, "highest_polar_longitudinal_frequency_cm-1": 658, "lines": [{"frequency_cm-1": 133, "symmetry": "T2g", "relative_intensity": null, "raman_active": true, "kinetic_energy": "Ba 100%"}, {"frequency_cm-1": 173, "symmetry": "T1u", "relative_intensity": 9, "raman_active": false, "kinetic_energy": "Ba 42%, O 30%, Fe 18%"}, {"frequency_cm-1": 183, "symmetry": "T1g", "relative_intensity": null, "raman_active": false, "kinetic_energy": "O 100%"}, {"frequency_cm-1": 211, "symmetry": "T1u", "relative_intensity": 100, "raman_active": false, "kinetic_energy": "Sc 66%, O 33%"}, {"frequency_cm-1": 301, "symmetry": "T2u", "relative_intensity": null, "raman_active": false, "kinetic_energy": "O 100%"}, {"frequency_cm-1": 391, "symmetry": "Eg", "relative_intensity": null, "raman_active": true, "kinetic_energy": "O 100%", "motion": "stretches Fe–O"}, {"frequency_cm-1": 402, "symmetry": "T1u", "relative_intensity": 16, "raman_active": false, "kinetic_energy": "Fe 68%, O 19%"}, {"frequency_cm-1": 408, "symmetry": "T2g", "relative_intensity": null, "raman_active": true, "kinetic_energy": "O 100%"}, {"frequency_cm-1": 472, "symmetry": "T1u", "relative_intensity": 27, "raman_active": false, "kinetic_energy": "O 98%", "motion": "stretches Fe–O"}, {"frequency_cm-1": 670, "symmetry": "A1g", "relative_intensity": null, "raman_active": true, "kinetic_energy": "O 100%", "motion": "stretches Fe–O"}]}, "structure": {"cell": {"a": 8.01}, "sites": [["Ba", "8c", 0.25, 0.25, 0.25], ["Fe", "4a", 0, 0, 0], ["Sc", "4b", 0.5, 0.5, 0.5], ["O", "24e", 0.2361, 0, 0]], "relaxed_in": "r²SCAN+U (U = 2.5 eV on Fe)", "starting_structure": "a calculated one from the Alexandria database"}, "ground_state": {"method": "r²SCAN+U", "program": "dft", "energy_above_hull_meV_per_atom": 10, "magnetic_order": "antiferromagnetic"}, "notes_on_the_results": {"notes": ["The Born charges, as means over directions and each element's atoms, are 2.71 for Ba, 4.93 for Fe, 6.44 for Sc and −2.80 for O. A line's dipole needn't follow from the mean Born charges, since their principal values run from −5.08 to −1.66 for O. A flat surface's strongest phonon polariton, at which the permittivity is −1, lies at 626 cm⁻¹, and most of its motion is that of lines of higher frequency than the one at 211 cm⁻¹.", "The remaining notes are on the crystal's structure and ground state.", "In rougher runs, whose k-points may differ, another magnetic order lies only 0.3 meV per Fe above the one that is given, and has a gap in r²SCAN+U that is about 0.5 eV narrower."]}, "run_times": {"this_property": ["r²SCAN+U finite-difference Γ-point phonons with their ground state (20 atoms, 108 k-points, spin-polarised): 3.5 min on 16 vCPUs (AMD EPYC).", "r²SCAN+U single point with Berry-phase polarisation, 9 runs (20 atoms, 7×7×7 k-mesh, spin-polarised): 15 to 77 s each on 16 vCPUs (AMD EPYC), summing to 7.6 min.", "HSE06 single point (20 atoms, 32 k-points, spin-polarised): 33 s on 16 vCPUs (AMD EPYC).", "HSE06 DFPT permittivity and Born charges with their ground state (20 atoms, 32 k-points, further k-points of its own for the field's response, spin-polarised): 5.9 min on 32 vCPUs (AMD EPYC).", "Together these used 6.2 vCPU-hours."]}}